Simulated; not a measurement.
{"material": "amorphous Ti₀.₈Ta₀.₂O₂.₁ on GaN", "family": "amorphous insulators on GaN and silicon carbide", "design": {"channel": "GaN", "host": "Ti", "guest": "Ta", "share": 0.2, "nitrogen": 0}, "what": "one cell of amorphous Ti₀.₈Ta₀.₂O₂.₁", "formula": "Ta6Ti24O63", "method": "Quenched from the melt with the learned potential PET-MAD, which also gave the vibrations, and relaxed with its cell in r²SCAN (our DFT code). The gap with vibrations is from one snapshot, so its difference from the gap at rest is noisy. A gap is at Γ. It passes over one filled level for every 20 anions, and up to as many empty ones that are spread over fewer than ten atoms. Our DFT code is version 0.2.0, and VASP is version 6.6.1, in our patched build r10. PET-MAD gives forces in two ways, as the gradient of its energy and by a quicker direct prediction, which needn't agree with it. This cell was quenched with the gradient, and the glasses in the method's own check against measurements with the direct forces. The optical permittivity is from r²SCAN in VASP.", "check_against_measurements": {"summary": "Barriers for holes were compared with 18 photoemission values from three groups, mostly of simple oxides on GaN. A change of insulator within one group's values was 0.63 eV off, against 1.03 eV for predicting no change, but among the metal oxides alone it was hardly better than predicting no change. Barriers for electrons failed the same check (1.6 eV off, no better than no change), and oxynitrides, the interface's own dipole and the other properties are unchecked.", "properties": {"barrier for holes": {"bar": "missed, with an error in a change of 0.63 eV, where 0.5 was allowed and predicting no change gives 1.03", "least_change_taken_as_resolved": "0.65 eV"}}, "failed": {"barrier for electrons": "an error in a change of 1.63 eV, against a bar of 0.50 and 1.60 for predicting no change"}}, "known_limit": "Against 12 measured cases on GaN and SiC, ten of this method's conduction edges were within about 0.8 eV, as often high as low. MgO's was about 3 eV too low, and that of an oxide of Al and Ti 1.5 eV too high. So a change in the barrier for electrons between insulators was no better than predicting none.", "caveats": ["By our own rule, a cell is partly crystallised if its cations' strongest Bragg peak is over half a perfect crystal's. Glassy ones have 0.15 to 0.4 of it, and some lie between.", "The hybrid's gaps of these glasses can miss those of real films by about 2 eV either way. Silica's is 9.9 eV against a measured 8.9 (Afanas'ev and Stesmans, 2000), and MgO's barriers on GaN are 2.3 eV for holes and 0.1 for electrons, against a measured 1.2 and 2.8 (Supardan and colleagues, 2019)."], "quench_ps": 14.1, "partly_crystallised": false, "density_g_cm3": 3.98, "optical_permittivity_zz": 4.217, "gap_ev": {"r2scan": 3.365, "hse06": 4.533, "dielectric_dependent_pbe0": 5.176, "dielectric_dependent_pbe0_with_vibrations": 4.969}, "cations": {"Ta": {"anions_around": 5.333, "median_bond_angstrom": 1.928}, "Ti": {"anions_around": 5.125, "median_bond_angstrom": 1.89}}, "largest_force_left_ev_angstrom": 0.046, "structure_from_learned_potential": {"lattice_angstrom": [[11.016, 0.0, 0.0], [0.0, 11.016, 0.0], [0.0, 0.0, 11.016]], "sites_fractional": [["O", 0.2399, 0.2865, 0.1009], ["Ta", 0.9366, 0.8568, 0.8811], ["O", 0.3419, 0.611, 0.4902], ["Ti", 0.2067, 0.255, 0.4359], ["O", 0.5115, 0.1509, 0.0228], ["O", 0.9153, 0.861, 0.0625], ["O", 0.7696, 0.8943, 0.5241], ["Ti", 0.8072, 0.2882, 0.0719], ["Ti", 0.3044, 0.6298, 0.6593], ["Ti", 0.4889, 0.1142, 0.3974], ["O", 0.1185, 0.1367, 0.3208], ["O", 0.755, 0.1039, 0.0876], ["O", 0.4199, 0.9067, 0.8719], ["Ta", 0.3327, 0.5411, 0.3285], ["O", 0.2491, 0.6797, 0.8325], ["O", 0.8528, 0.1359, 0.4481], ["O", 0.0492, 0.1903, 0.7624], ["Ti", 0.9076, 0.128, 0.8016], ["O", 0.3346, 0.2588, 0.8732], ["Ti", 0.2114, 0.2274, 0.7437], ["O", 0.5804, 0.3585, 0.8555], ["O", 0.6021, 0.9055, 0.0296], ["O", 0.5702, 0.7705, 0.4824], ["O", 0.5807, 0.2734, 0.4029], ["O", 0.9927, 0.6947, 0.8583], ["Ti", 0.6629, 0.2446, 0.7834], ["O", 0.5548, 0.0481, 0.2659], ["O", 0.6176, 0.0959, 0.5263], ["Ti", 0.9238, 0.7815, 0.2144], ["O", 0.7962, 0.2385, 0.8908], ["Ti", 0.0306, 0.4965, 0.1334], ["Ti", 0.5144, 0.5159, 0.8537], ["Ti", 0.9203, 0.0464, 0.1164], ["O", 0.7981, 0.1379, 0.6711], ["O", 0.9444, 0.9671, 0.2619], ["O", 0.7968, 0.7602, 0.3137], ["O", 0.5931, 0.8821, 0.7137], ["Ti", 0.239, 0.7836, 0.2357], ["O", 0.9444, 0.6303, 0.151], ["Ta", 0.4032, 0.0977, 0.8845], ["O", 0.2078, 0.594, 0.2253], ["O", 0.0472, 0.2876, 0.4786], ["Ta", 0.2665, 0.8274, 0.9122], ["O", 0.4224, 0.5302, 0.7219], ["O", 0.2531, 0.4042, 0.3871], ["Ti", 0.265, 0.3893, 0.9719], ["O", 0.5281, 0.6808, 0.9118], ["O", 0.2622, 0.2466, 0.5909], ["O", 0.3997, 0.4778, 0.9743], ["Ti", 0.9455, 0.2813, 0.3506], ["O", 0.7683, 0.8073, 0.8686], ["O", 0.0714, 0.0987, 0.0777], ["O", 0.449, 0.9617, 0.4799], ["O", 0.2724, 0.7769, 0.0694], ["Ti", 0.2147, 0.12, 0.1452], ["O", 0.0737, 0.7866, 0.2868], ["Ti", 0.6038, 0.9231, 0.5589], ["O", 0.3435, 0.1707, 0.3574], ["O", 0.794, 0.6173, 0.5644], ["O", 0.687, 0.3599, 0.156], ["O", 0.4687, 0.4613, 0.2644], ["Ti", 0.7264, 0.2312, 0.5055], ["O", 0.9259, 0.9563, 0.7305], ["O", 0.029, 0.9709, 0.5021], ["O", 0.3836, 0.7258, 0.3023], ["O", 0.7091, 0.3467, 0.6398], ["Ta", 0.0774, 0.5453, 0.8116], ["O", 0.1766, 0.3931, 0.8117], ["O", 0.6777, 0.5569, 0.7847], ["Ti", 0.0966, 0.9671, 0.3499], ["O", 0.6617, 0.5544, 0.365], ["Ti", 0.7822, 0.5034, 0.6821], ["Ti", 0.6017, 0.0517, 0.1076], ["O", 0.2231, 0.9562, 0.2208], ["O", 0.5515, 0.1219, 0.7892], ["Ti", 0.8823, 0.0057, 0.5625], ["O", 0.9034, 0.2114, 0.1921], ["O", 0.2791, 0.0744, 0.7649], ["O", 0.9094, 0.0323, 0.9366], ["O", 0.9316, 0.4767, 0.7596], ["O", 0.3459, 0.7854, 0.635], ["Ti", 0.7135, 0.6901, 0.4379], ["O", 0.2335, 0.8594, 0.4185], ["O", 0.0195, 0.4071, 0.2702], ["O", 0.794, 0.3482, 0.3951], ["Ti", 0.3753, 0.8036, 0.4694], ["Ti", 0.6252, 0.4065, 0.3034], ["Ta", 0.5979, 0.8264, 0.8783], ["O", 0.1325, 0.5108, 0.991], ["O", 0.3008, 0.0472, 0.02], ["O", 0.1421, 0.5818, 0.6583], ["O", 0.9167, 0.4044, 0.0472], ["O", 0.1161, 0.8955, 0.8896]]}, "structure_after_r2scan": {"lattice_angstrom": [[11.11, 0.122, 0.167], [0.122, 10.939, 0.101], [0.167, 0.101, 11.136]], "sites_fractional": [["O", 0.2404, 0.2792, 0.0933], ["Ta", 0.9372, 0.8515, 0.8854], ["O", 0.3373, 0.6139, 0.5014], ["Ti", 0.1999, 0.2584, 0.4353], ["O", 0.4923, 0.133, 0.0251], ["O", 0.9144, 0.8598, 0.0655], ["O", 0.7739, 0.8899, 0.5308], ["Ti", 0.7951, 0.2874, 0.0673], ["Ti", 0.3064, 0.6458, 0.6774], ["Ti", 0.4916, 0.1148, 0.4064], ["O", 0.1078, 0.1481, 0.3143], ["O", 0.7412, 0.1067, 0.085], ["O", 0.4345, 0.9123, 0.8796], ["Ta", 0.337, 0.5455, 0.3452], ["O", 0.2794, 0.7098, 0.837], ["O", 0.8526, 0.1273, 0.4432], ["O", 0.0538, 0.1742, 0.7669], ["Ti", 0.9084, 0.1196, 0.7975], ["O", 0.3385, 0.2588, 0.8636], ["Ti", 0.2113, 0.221, 0.7441], ["O", 0.588, 0.363, 0.8636], ["O", 0.6068, 0.8967, 0.0385], ["O", 0.576, 0.7668, 0.4862], ["O", 0.5834, 0.2709, 0.408], ["O", 0.9906, 0.6839, 0.8704], ["Ti", 0.6705, 0.2533, 0.7824], ["O", 0.5501, 0.0495, 0.2694], ["O", 0.6217, 0.0902, 0.5293], ["Ti", 0.9314, 0.7851, 0.2172], ["O", 0.7996, 0.2391, 0.8845], ["Ti", 0.011, 0.4876, 0.1207], ["Ti", 0.5132, 0.5193, 0.8551], ["Ti", 0.9101, 0.0462, 0.1103], ["O", 0.808, 0.1385, 0.6653], ["O", 0.9455, 0.974, 0.2564], ["O", 0.8011, 0.7709, 0.3152], ["O", 0.5997, 0.8735, 0.7203], ["Ti", 0.2507, 0.7835, 0.2419], ["O", 0.9468, 0.6313, 0.1604], ["Ta", 0.4148, 0.0993, 0.8722], ["O", 0.222, 0.6102, 0.2405], ["O", 0.0357, 0.2919, 0.4745], ["Ta", 0.2694, 0.8527, 0.9248], ["O", 0.4249, 0.537, 0.7248], ["O", 0.2466, 0.4066, 0.3851], ["Ti", 0.262, 0.3847, 0.9674], ["O", 0.5383, 0.6721, 0.9267], ["O", 0.2431, 0.2606, 0.5931], ["O", 0.3923, 0.4751, 0.9686], ["Ti", 0.9498, 0.2703, 0.3445], ["O", 0.7711, 0.802, 0.8751], ["O", 0.0569, 0.1024, 0.0639], ["O", 0.4565, 0.9605, 0.4855], ["O", 0.2796, 0.7874, 0.0755], ["Ti", 0.2019, 0.1136, 0.122], ["O", 0.0805, 0.7971, 0.2844], ["Ti", 0.6085, 0.916, 0.5659], ["O", 0.3411, 0.1667, 0.3863], ["O", 0.8026, 0.6136, 0.5514], ["O", 0.6769, 0.3604, 0.1547], ["O", 0.473, 0.4619, 0.2836], ["Ti", 0.7284, 0.2264, 0.5029], ["O", 0.9284, 0.948, 0.7311], ["O", 0.0317, 0.9705, 0.4969], ["O", 0.3967, 0.7282, 0.3084], ["O", 0.7071, 0.3472, 0.6358], ["Ta", 0.0611, 0.5314, 0.8158], ["O", 0.1639, 0.3808, 0.8194], ["O", 0.6708, 0.5637, 0.7666], ["Ti", 0.0964, 0.972, 0.3427], ["O", 0.6713, 0.5558, 0.3564], ["Ti", 0.7789, 0.5035, 0.6712], ["Ti", 0.5939, 0.0442, 0.1113], ["O", 0.2243, 0.9708, 0.2162], ["O", 0.5636, 0.1272, 0.7862], ["Ti", 0.8851, 0.0001, 0.5634], ["O", 0.8909, 0.2127, 0.1805], ["O", 0.2965, 0.0718, 0.7529], ["O", 0.8926, 0.0262, 0.9339], ["O", 0.9231, 0.4709, 0.7514], ["O", 0.3486, 0.7974, 0.6304], ["Ti", 0.7178, 0.6886, 0.432], ["O", 0.2418, 0.8662, 0.4084], ["O", 0.0195, 0.3949, 0.2538], ["O", 0.7932, 0.3411, 0.3883], ["Ti", 0.3814, 0.8077, 0.4683], ["Ti", 0.6304, 0.4052, 0.3071], ["Ta", 0.6023, 0.8199, 0.8874], ["O", 0.1268, 0.5061, 0.9916], ["O", 0.2802, 0.0384, 0.9924], ["O", 0.1459, 0.592, 0.6838], ["O", 0.8985, 0.4121, 0.0343], ["O", 0.1082, 0.8921, 0.8965]]}, "run_times": ["r²SCAN and HSE06 on the channel's crystal in our DFT code (4 atoms): 11 s on 16 vCPUs (Intel Xeon).", "melt and quench of the insulator on the channel with PET-MAD, 10 runs (270 atoms): 839 to 1,873 s each on 16 vCPUs (AMD EPYC, Intel Xeon).", "r²SCAN relaxation of the stack in our DFT code, 10 runs (360 atoms): 321 to 959 s each on 16 vCPUs (AMD EPYC, Intel Xeon).", "melt, quench and vibrations of the glass with PET-MAD, on its energy's gradient, 6 runs (93 atoms): 1,934 to 2,154 s each on 4 vCPUs (Intel Xeon).", "r²SCAN relaxation of the glass in our DFT code, 6 runs (93 atoms): 143 to 444 s each on 16 vCPUs (AMD EPYC, Intel Xeon).", "levels of the glass in our DFT code, once with HSE06 and twice with dielectric-dependent PBE0, 6 runs (93 atoms): 207 to 388 s each on 16 vCPUs (AMD EPYC, Intel Xeon)."]}